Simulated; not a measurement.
{"formula": "Ti3MoGa4", "space_group": "Pmn2_1", "property": "optical response and colour of a metal", "method": {"name": "r²SCAN", "program": "dft", "known_error": "In our tests on 21 metals, its reflectance near 633 nm missed the measured one by 4 percentage points in the median, but by 19 to 28 in copper, TiN and AuAl₂, and in an earlier test by 38 in VN."}, "notes": ["The spectrum is that of independent particles, without local fields or spin–orbit coupling. The free electrons' damping isn't calculated, but taken as 0.1 eV. The transitions between bands are smeared by 0.1 eV, and their lifetimes, which would smooth peaks and dips, are left out.", "A reflectance is a flat surface's at normal incidence, and the colour is that of its mirror reflection in daylight. They and ε are means over polarisations. The film is free-standing and has that mean ε, and the sunlight is AM1.5G. The sphere is far smaller than the wavelength, and a value for a range is a mean over photon energy.", "The lowest plasmon is taken as the first energy at which ε₁ rises through zero with an ε₂ under 2, or under 5 if that zero is sharp. The strongest peak of energy loss can lie far higher. Over 8 eV ε₁ often grazes zero, so the plasmon can be many eV wide, and another zero could have counted. Its energy hasn't been tested against measurement."], "values": {"unscreened_plasma_energy_of_free_electrons_eV": 2.32, "least_unscreened_plasma_energy_over_polarisations_eV": 2.2, "polarisation_of_plasmon_and_onset": "along c", "lowest_plasmon_eV": 17.45, "interband_onset_eV": null, "reflectance_percent": {"450 nm": 49, "550 nm": 51, "633 nm": 52, "650 nm": 52}, "permittivity_at_633_nm": {"ε1": 5.7, "ε2": 23}, "interband_ε2": {"0.5 eV": 79, "0.75 eV": 47, "1 eV": 37, "1.25 eV": 27, "1.5 eV": 24, "2 eV": 22, "3 eV": 19, "5 eV": 11}, "colour_CIELAB": {"L*": 77, "a*": 1, "b*": 2, "C*": 2}, "sunlight_absorbed_by_an_opaque_piece_percent": 45, "daylight_through_a_10_nm_film_percent": 21, "width_of_hyperbolic_range_eV": 0.0, "absorption_of_a_small_sphere_in_water_um2_per_um3": {"400 to 700 nm": 12, "700 to 1350 nm": 4.8}, "mean_interband_ε2_from_800_to_2500_nm": 39}, "structure": {"cell": {"a": 8.42, "b": 5.4, "c": 5.401}, "sites": [["Ti", "2a", 0, 0.0311, 0], ["Ti", "4b", 0.25, 0.2626, 0.2802], ["Mo", "2a", 0, 0.4801, 0.554], ["Ga", "2a", 0, 0.5227, 0.0488], ["Ga", "2a", 0, 0.9861, 0.51], ["Ga", "4b", 0.2352, 0.7606, 0.2788]], "relaxed_in": "r²SCAN", "starting_structure": "a calculated one from the Alexandria database"}, "ground_state": {"method": "r²SCAN", "program": "dft", "energy_above_hull_meV_per_atom": 66, "magnetic_order": "none"}, "notes_on_the_results": {"notes": ["The free electrons' plasma energy is 2.32 eV (2.2 along a, 2.2 along b and 2.5 along c). The plasmon is given for light polarised along c, where the crystal conducts best. That polarisation's ε₁ first rises through zero at 0.33 eV, but with an ε₂ of 83 that is too damped to count as a plasmon. The lowest zero that is sharp, or has little loss, is the plasmon at 17.45 eV.", "For light polarised along c, the ε₂ of the transitions between bands is already over 1 at 0.3 eV, the lowest energy that is looked at, so no onset is given. A clear window, in which it stays under 1 just above the plasmon, is looked for only where the plasmon lies under 5 eV.", "The absorption of a small sphere of it in water has no strong, clear peak between 0.5 and 5 eV, but rises to 44 μm² per μm³ by 5 eV. The sphere's plasmon needs ε₁ near −3.5 and a small ε₂.", "From 4.08 eV to 5.73 eV, ε₁ is negative for one polarisation and positive for another, and that is the widest of several such stretches. But to count as hyperbolic it has to be larger in size than ε₂ in both, and no such range is 0.05 eV wide. Within that stretch it comes nearest at 4.52 eV, where ε is −2.5 + 9.9i along a, 1.8 + 11i along b and 2.1 + 11i along c."]}, "run_times": {"this_property": ["r²SCAN single point with independent-particle optics (16 atoms, 240 k-points, 120-point k-mesh for the optics, 219 bands, k·p interpolation between the k-points): 3.4 min on 4 vCPUs (Intel Xeon)."]}}